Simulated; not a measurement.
{"formula": "Ba3Cu2Ga4", "space_group": "P-6m2", "property": "orbital make-up of the electronic states", "method": {"name": "r²SCAN, with Löwdin's projections of the states", "program": "our DFT code", "known_error": "In our tests on 61 crystals, our DFT code and VASP agreed within 0.05 eV on a centre and 1 point on a share nine times in ten, but another choice of orbitals often changes a share by 10 to 60% of itself, and typically moves a centre by 0.1 eV, or by 0.3 for an early metal's d and 0.7 for a metal's p."}, "notes": ["Our DFT code projects the states on free atoms' orbitals, made orthogonal by Löwdin's method, and our own script averages over energy, so counts and shares are approximate.", "A shell's centre is the mean energy of the middle 80% of its filled states, over all its element's atoms, and its marks are the means around their 10% and 90% points. Its count includes its share of the bonds, so a formally empty shell has one too.", "Energies are from the Fermi level, and states are counted down to −12 eV, or −17 for Ba 5p, Ga 4s and Ga 4p. A shell may have gaps between its marks, so its centre is a mean and needn't be a level. Weight in a distant band can pull a mark far out, and the centre too.", "Densities of states are of both spins, and are converged to about 5%, except beside narrow peaks and in dips. Those at the Fermi level are averaged over about 0.1 eV, so beside a steep edge they take in its tail.", "The rest of the states lies in shells that aren't named, such as most elements' outer s, or in no orbital, as between the atoms. Most metals' empty p shells aren't projected on, so their neighbours' counts and shares take in part of that weight.", "The empty d shell of Ba is projected on for the shares, and not for the counts.", "The d shell of Ba is wide enough to take in part of the neighbours' states, so its weight at the Fermi level can be too high.", "These states are calculated without spin–orbit coupling, which would split Ba 5p."], "caution": "The crystal's structure or ground state is in some doubt; see the notes after the results.", "values": {"filled_shells": {"Ba 5p": {"electrons_per_atom": 6.0, "centre_eV": -13.76, "lower_mark_eV": -14.0, "upper_mark_eV": -13.4}, "Cu 3d": {"electrons_per_atom": 9.8, "centre_eV": -2.87, "lower_mark_eV": -3.4, "upper_mark_eV": -2.3}, "Ga 4s": {"electrons_per_atom": 1.3, "centre_eV": -6.17, "lower_mark_eV": -8.2, "upper_mark_eV": -2.6}, "Ga 4p": {"electrons_per_atom": 2.6, "centre_eV": -1.97, "lower_mark_eV": -7.1, "upper_mark_eV": -0.3}}, "states_at_the_fermi_level_per_eV_per_atom": 0.58, "mean_states_per_eV_per_atom_in_ranges_from_the_fermi_level": {"−1.5 to 0 eV": 0.57, "−0.3 to 0 eV": 0.55, "0 to 0.3 eV": 0.66, "0 to 1.5 eV": 0.62}, "shares_at_the_fermi_level_percent": {"Ga 4p": 45, "Ba 5d": 37, "Cu 3d": 3, "Ga 4s": 1, "the rest": 13}, "states_at_the_fermi_level_per_eV_per_atom_of_its_element": {"Ba 5d": 0.64, "Cu 3d": 0.087, "Ga 4s": 0.015, "Ga 4p": 0.6}}, "structure": {"cell": {"a": 4.373, "c": 29.801}, "sites": [["Ba", "2g", 0, 0, 0.0757], ["Ba", "2g", 0, 0, 0.2476], ["Ba", "2g", 0, 0, 0.4129], ["Cu", "1c", "1/3", "2/3", 0], ["Cu", "1e", "2/3", "1/3", 0], ["Cu", "2h", "1/3", "2/3", 0.3302], ["Ga", "1d", "1/3", "2/3", 0.5], ["Ga", "1f", "2/3", "1/3", 0.5], ["Ga", "2h", "1/3", "2/3", 0.1599], ["Ga", "2i", "2/3", "1/3", 0.1601], ["Ga", "2i", "2/3", "1/3", 0.3299]], "relaxed_in": "r²SCAN", "starting_structure": "a calculated one from the Alexandria database"}, "ground_state": {"method": "r²SCAN", "program": "our DFT code", "energy_above_hull_meV_per_atom": 63, "magnetic_order": "ferromagnetic", "kind_of_order_is_decided_in_this_method": false}, "notes_on_the_results": {"notes": ["Within 1.5 eV of the Fermi level the density of states, per eV and atom and averaged over about 0.1 eV, is highest (0.73) at −0.40 eV. Within 1.5 eV of the Fermi level it is lowest (0.39) at −1.35 eV.", "The remaining notes are on the crystal's structure and ground state.", "DFT often gives a metal weak moments that the real one lacks, so this one's may not be real."]}, "run_times": {"this_property": ["Our DFT code, r²SCAN single point with density of states, 2 runs (18 atoms, 243 k-points, 867-point k-mesh for the density of states, spin-polarised): 5.2 to 9.7 min each on 16 vCPUs (Intel Xeon).", "Of these, the runs added for the analysis of the shells (methods run: r²SCAN) used 83 vCPU-minutes.", "Of these, the runs added for the analysis of the Fermi level (methods run: r²SCAN) used 2.6 vCPU-hours.", "A calculation may also rest on runs that weren't added for it."]}}